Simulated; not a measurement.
{"formula": "RbKFeCl4", "space_group": "P2_1", "property": "Bader charges", "method": {"name": "r²SCAN+U+rVV10 (U = 2.5 eV on Fe), with Bader's analysis of the density", "program": "our DFT code", "known_error": "In our tests on over 100 crystals, our DFT code's and VASP's mean charges of an element differed by 0.01 e in the median, and by about 0.3 e at most, in perchlorates, where our DFT code's match a calculation with all the electrons."}, "notes": ["A Bader charge is not an oxidation state: in a salt it's usually smaller, and in an alloy it also counts how the atoms share the space.", "Our own script averages the atoms' charges, and gives any maximum of the density on a bond between two like atoms of a non-metal or metalloid to those atoms.", "The remaining notes are on the crystal's structure and ground state.", "In our tests on five chlorides and bromides, the gap in r²SCAN with a U was up to 1.5 eV too narrow.", "r²SCAN+U+rVV10 can choose the wrong magnetic order, or give one to a crystal that really has none.", "With a U, an order of the d orbitals can distort a crystal far more than it really does."], "caution": "The crystal's structure or ground state is in some doubt; see the notes after the results.", "structure": {"cell": {"a": 7.002, "b": 7.038, "c": 8.862, "beta": 109.01}, "sites": [["Rb", "2a", 0.2266, 0, 0.4312], ["K", "2a", 0.2861, 0.9988, 0.9474], ["Fe", "2a", 0.2721, 0.5174, 0.1927], ["Cl", "2a", 0.0852, 0.5703, 0.9299], ["Cl", "2a", 0.089, 0.5161, 0.3667], ["Cl", "2a", 0.4859, 0.2574, 0.2466], ["Cl", "2a", 0.4881, 0.2609, 0.7475]], "relaxed_in": "r²SCAN+U+rVV10 (U = 2.5 eV on Fe)", "starting_structure": "a calculated one from the Alexandria database"}, "values": {"mean_charges_e": {"Rb": 0.88, "K": 0.86, "Fe": 1.29, "Cl": -0.76}, "mean_basin_volumes_Å3": {"Rb": 28.3, "K": 20.9, "Fe": 13.2, "Cl": 35.3}}, "ground_state": {"method": "r²SCAN+U+rVV10", "program": "our DFT code", "energy_above_hull_meV_per_atom": 35, "magnetic_order": "antiferromagnetic", "kind_of_order_is_decided_in_this_method": false}, "notes_on_the_results": {"notes": ["The remaining notes are on the crystal's structure and ground state.", "The crystal's relaxation began in space group P2_1/m with 14 atoms in the primitive cell, and didn't keep that symmetry.", "The magnetic order is undecided, since the lowest states are too close to rank with confidence."]}, "run_times": {"this_property": ["Our DFT code, r²SCAN+U+rVV10 single point with Bader charges (14 atoms, 96 k-points, spin-polarised): 1.8 min on 16 vCPUs (Intel Xeon)."]}}